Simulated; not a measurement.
{"formula": "YCu8Zn3", "space_group": "P3m1", "property": "orbital make-up of the electronic states", "method": {"name": "r²SCAN, with Löwdin's projections of the states", "program": "our DFT code", "known_error": "In our tests on 61 crystals, our DFT code and VASP agreed within 0.05 eV on a centre and 1 point on a share nine times in ten, but another choice of orbitals often changes a share by 10 to 60% of itself, and typically moves a centre by 0.1 eV, or by 0.3 for an early metal's d and 0.7 for a metal's p."}, "notes": ["Our DFT code projects the states on free atoms' orbitals, made orthogonal by Löwdin's method, and our own script averages over energy, so counts and shares are approximate.", "A shell's centre is the mean energy of the middle 80% of its filled states, over all its element's atoms, and its marks are the means around their 10% and 90% points. Its count includes its share of the bonds, so a formally empty shell has one too.", "In our tests against measurement (in arXiv:1505.05245 and arXiv:2007.11150), r²SCAN put the d states of Zn and Cd 1.6 to 3.2 eV too high.", "Energies are from the Fermi level, and states are counted down to −12 eV, or −17 for Y 4d and Zn 3d. A shell may have gaps between its marks, so its centre is a mean and needn't be a level. Weight in a distant band can pull a mark far out, and the centre too.", "Densities of states are of both spins, and are converged to about 5%, except beside narrow peaks and in dips. Those at the Fermi level are averaged over about 0.1 eV, so beside a steep edge they take in its tail.", "The d shell of Y is wide enough to take in part of the neighbours' states, so its weight in the filled states and at the Fermi level can be too high."], "caution": "Some of these results are doubtful; see the notes after them.", "structure": {"cell": {"a": 4.866, "c": 8.022}, "sites": [["Y", "1a", 0, 0, 0], ["Cu", "1b", "1/3", "2/3", 0.0656], ["Cu", "1b", "1/3", "2/3", 0.5654], ["Cu", "3d", 0.1652, 0.8348, 0.322], ["Cu", "3d", 0.5031, 0.4969, 0.8029], ["Zn", "1a", 0, 0, 0.6075], ["Zn", "1c", "2/3", "1/3", 0.174], ["Zn", "1c", "2/3", "1/3", 0.5131]], "relaxed_in": "r²SCAN", "starting_structure": "a calculated one from the Alexandria database"}, "values": {"filled_shells": {"Y 4d": {"electrons_per_atom": 2.6, "centre_eV": -2.89, "lower_mark_eV": -5.9, "upper_mark_eV": -0.4}, "Cu 3d": {"electrons_per_atom": 9.8, "centre_eV": -3.31, "lower_mark_eV": -4.6, "upper_mark_eV": -2.1}, "Zn 3d": {"electrons_per_atom": 10.0, "centre_eV": -7.51, "lower_mark_eV": -7.8, "upper_mark_eV": -7.1}}, "states_at_the_fermi_level_per_eV_per_atom": 0.4, "mean_states_per_eV_per_atom_in_ranges_from_the_fermi_level": {"−1.5 to 0 eV": 0.36, "−0.3 to 0 eV": 0.31, "0 to 0.3 eV": 0.5, "0 to 1.5 eV": 0.31}, "shares_at_the_fermi_level_percent": {"Y 4d": 20, "Cu 3d": 16, "the rest": 63}, "states_at_the_fermi_level_per_eV_per_atom_of_its_element": {"Y 4d": 0.98, "Cu 3d": 0.096, "Zn 3d": 0.008}}, "ground_state": {"method": "r²SCAN", "program": "our DFT code", "energy_above_hull_meV_per_atom": 99, "magnetic_order": "none"}, "notes_on_the_results": {"notes": ["Within 1.5 eV of the Fermi level the density of states, per eV and atom and averaged over about 0.1 eV, is highest (0.55) at +0.15 eV. It stays above half of that from −0.18 to +0.38 eV. Within 1.5 eV of the Fermi level it is lowest (0.20) at +0.70 eV.", "The rest of the states lies in shells that aren't named, such as most elements' outer s, or in no orbital, as between the atoms. At the Fermi level it is so large that the named shells are a poor description. Most metals' empty p shells aren't projected on, so their neighbours' counts and shares take in part of that weight."]}, "run_times": {"this_property": ["Our DFT code, r²SCAN single point with density of states (12 atoms, 405 k-points, 2,048-point k-mesh for the density of states): 95 s on 16 vCPUs (Intel Xeon)."]}}